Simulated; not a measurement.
{"formula": "NaNiPu2S4", "space_group": "Cmcm", "property": "relaxed structure and formation energy", "method": {"name": "r²SCAN", "program": "dft", "known_error": "On compounds of Pa to Cm in our tests, with or without rVV10, it missed over 50 measured formation enthalpies by 0.07 to 0.08 eV per atom and 147 volumes by 2.2% on average."}, "notes": ["A learned potential took the relaxation's first steps, and DFT finished it. No distortion of lower symmetry was looked for, except any that an order of spins or orbitals brings, so the crystal may be unstable against one.", "The values with spin–orbit coupling rest on a further run, with no atom moved and the spins started along c. All the others leave it out. With Pa to Cm we haven't tested the coupling's effect on the formation energy against measurement, and it can differ much between functionals and between programs.", "The hull is built from a list of measured and predicted phases of these elements, in the same method. Most of those were relaxed by a learned potential and then loosely by DFT, which in a few left the potential's cell as it was.", "In our tests the cohesive energies of 22 transition metals missed by 0.4 eV per atom on average, and a compound carries its elements' errors in proportion.", "In our tests the cohesive energies of Th to Cm missed by up to 1 eV per atom.", "The density takes Pu's mass number as 244.", "The states at the Fermi level are averaged over about 0.1 eV.", "A label such as S1 counts that element's sites, in the structure's order.", "Our list of phases has no other structure of this formula, so none was compared.", "A partly filled 5f shell has several states in r²SCAN, and a calculation can end in one that is up to 0.1 eV per atom above the lowest, with another gap and another ranking of the magnetic orders. In our tests, r²SCAN's volumes for metals with moments on plutonium ran from 6% too small to 10% too large.", "The moments on plutonium are the spins alone, without the orbital moment, which opposes the spin and is usually as large or larger. The real moments on plutonium, and their order, may be quite different, and in many such metals they vanish. With five 5f electrons plutonium's real moment is about 1 μB at most, and with six it is zero, so a larger spin here doesn't mean a larger real moment.", "Plutonium has no stable isotope, so this crystal is radioactive.", "DFT can miss strong correlation in the 5f bands of plutonium, so the real states at the Fermi level may be quite different.", "Without a U, r²SCAN can turn an insulating sulfide or selenide with moments into a metal, as r²SCAN did GaV₄S₈ in our tests, though most such metals had no gap in HSE06 either.", "r²SCAN can give a metal moments that are too large, or that the real one lacks, and can choose the wrong order."], "caution": "Some of these results are doubtful; see the notes after them.", "values": {"formation_energy_eV_per_atom": -1.657, "energy_above_hull_meV_per_atom": 61, "cohesive_energy_eV_per_atom": 4.66, "band_gap_eV": 0.0, "states_at_fermi_level_per_eV_per_atom": 0.4, "unenhanced_sommerfeld_coefficient_mJ_per_K2_per_mol_of_atoms": 0.94, "density_g_per_cm3": 6.48, "volume_Å3_per_atom": 22.35, "magnetic_order": "ferrimagnetic", "kind_of_order_is_decided_in_this_method": false, "net_moment_μB_per_formula_unit": 9.0, "formation_energy_with_spin_orbit_eV_per_atom": -1.642, "band_gap_with_spin_orbit_eV": 0.0, "states_at_fermi_level_with_spin_orbit_per_eV_per_atom": 0.85, "dimensions_of_bonding": 3, "is_polar": false, "nearest_neighbours_Å": {"Ni–S": 2.29, "Pu–S": 2.71, "Na–S": 3.08}, "neighbours": {"Na": "6 S (2 at 3.08 and 4 at 3.12 Å) [distorted NaS₆ trigonal prism; 2 more S at 3.69 Å]", "Ni": "4 S (2 at 2.29 and 2 at 2.30 Å) [NiS₄ tetrahedron, angles 100 to 118°]", "Pu": "6 S (1 at 2.71, 2 at 2.76 and 3 at 2.80 Å) [PuS₆ octahedron, angles 86 to 94°]", "S1": "4 Pu at 2.80 Å", "S2": "2 Ni at 2.30 Å (118° apart), 2 Pu at 2.71 Å and 2 Na at 3.08 Å", "S3": "1 Ni at 2.29 Å, 3 Pu (2 at 2.76 and 1 at 2.80 Å) and 2 Na at 3.12 Å"}, "shortest_distances_of_other_pairs_Å": {"Ni–Pu": 3.24, "Na–Ni": 3.55, "Na–Na": 3.94, "Ni–Ni": 3.94, "Pu–Pu": 3.94}, "lowest_mixture_of_other_formulas": [{"formula": "NaPu5S8", "space_group": "I-4", "share_of_atoms": 0.438, "formation_energy_eV_per_atom": -2.113, "structure_is_by_analogy": true}, {"formula": "NaPuS2", "space_group": "R-3m", "share_of_atoms": 0.375, "formation_energy_eV_per_atom": -1.938, "structure_is_by_analogy": true}, {"formula": "Ni3S2", "space_group": "R32", "share_of_atoms": 0.156, "formation_energy_eV_per_atom": -0.432, "structure_is_from": "the Materials Project"}, {"formula": "Ni", "share_of_atoms": 0.031}], "energy_above_that_mixture_meV_per_atom": 61}, "structure": {"cell": {"a": 3.943, "b": 13.377, "c": 13.558}, "sites": [["Na", "4c", 0, 0.1095, 0.25], ["Ni", "4c", 0, 0.8438, 0.25], ["Pu", "8f", 0, 0.3653, 0.0615], ["S", "4a", 0, 0, 0], ["S", "4c", 0, 0.433, 0.25], ["S", "8f", 0, 0.266, 0.6206]], "relaxed_in": "r²SCAN", "before_relaxation": {"source": "a calculated one from the Alexandria database", "left_out_as_compressed": true, "compared_with": "the relaxed cell, which is over 3% larger"}}, "notes_on_the_results": {"notes": ["Through its 6 S, Na shares faces with 2 Na, edges with 3 Ni and 2 Pu, and corners with 2 Ni and 12 Pu. Through its 4 S, Ni shares edges with 3 Na and 4 Pu, and corners with 2 Na, 2 Ni (Ni–S–Ni 118°) and 2 Pu. Through its 6 S, Pu shares edges with 1 Na, 2 Ni and 5 Pu, and corners with 6 Na, 1 Ni and 3 Pu (Pu–S–Pu 141 to 180°).", "The formation energy is relative to bcc Na, ferromagnetic fcc Ni, distorted δ-Pu (not its usual form, antiferromagnetic in r²SCAN, unlike the real metal) and orthorhombic S₈.", "The magnetic order is undecided, since the lowest states are too close to rank with confidence.", "Spin–orbit coupling's change in the states at the Fermi level is so large that it may come from a sharp peak in the density of states, and is then unreliable."]}, "run_times": {"relaxation_and_ground_state": ["The learned potential PET-OMat, first guess at the structure, which DFT may not use (16 atoms): 14 s on 4 vCPUs (Intel Xeon).", "r²SCAN single point (16 atoms, 40 k-points, spin-polarised): 11 min on 4 vCPUs (Intel Xeon).", "r²SCAN single point, 24 runs (spin-polarised): from 42 s to 7.7 min (both of those: 16 atoms, 180 k-points, light settings) on 16 vCPUs, summing to 62 min.", "r²SCAN relaxation, 2 runs (spin-polarised): 7.5 min (16 atoms, 180 k-points, 9 steps) and 12 min (32 atoms, 56 k-points, 6 steps) on 16 vCPUs (Intel Xeon).", "r²SCAN single point with band energies, 2 runs (16 atoms, 324 k-points, spin-polarised): 2.0 min (bands at 124 k-points) and 2.5 min (bands at 11 k-points) on 16 vCPUs.", "r²SCAN single point with density of states (16 atoms, 96 k-points, 768-point k-mesh for the density of states, spin-polarised): 2.2 min on 16 vCPUs (Intel Xeon).", "r²SCAN+SOC single point with density of states (16 atoms, 96 k-points, 768-point k-mesh for the density of states): 25 min on 16 vCPUs (AMD EPYC).", "Together these used 31 vCPU-hours."]}}